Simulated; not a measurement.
{"formula": "BaSr3Ca2Mo2O12", "space_group": "R3m", "property": "Raman spectrum", "method": {"name": "harmonic modes at Γ, from force constants, Born charges and Raman tensors by perturbation theory in r²SCAN, with Placzek's formula for a powder's areas at 532 nm and 300 K, off resonance", "program": "The DFT code, with our own scripts for the modes, their symmetries and their areas", "known_error": "In our tests on 40 insulators, half of 110 measured Raman lines were met within 1.4%, and nine in ten within 7%; none of those crystals had an imaginary mode at Γ."}, "notes": ["Strongest means of largest area. Widths aren't calculated, and a narrow line may stand taller.", "A mode whose frequency is imaginary or zero has no Raman strength.", "Only a few kinds of bond are examined in naming a mode's motion, so it may also stretch others.", "Polar modes are given at their transverse frequencies, with only the Raman area that is scattered within about 15 cm⁻¹ of those. Their longitudinal and oblique waves scatter at other frequencies, and are left out of the lines, the total and the shares.", "A negative frequency is an imaginary one.", "Stability away from Γ wasn't calculated.", "The remaining notes are on the crystal's structure and ground state.", "The gap in r²SCAN is typically 20 to 30% too narrow, by our tests."], "caution": "Some of these results are doubtful; see the notes after them.", "values": {"lines_allowed_by_symmetry": 34, "strongest_line_cm-1": null, "strongest_line_percent_of_area": null, "strongest_line_efficiency_1e-9_per_cm_per_sr": null, "total_efficiency_1e-9_per_cm_per_sr": null, "lines": [{"frequency_cm-1": -150, "symmetry": "E", "area_percent_of_strongest": null, "kinetic_energy_and_motion": "O 99%; turns MoO₆ groups"}, {"frequency_cm-1": -79, "symmetry": "E", "area_percent_of_strongest": null, "kinetic_energy_and_motion": "O 76%, Sr 22%; turns MoO₆ groups"}, {"frequency_cm-1": -39, "symmetry": "E", "area_percent_of_strongest": null, "kinetic_energy_and_motion": "Sr 61%, O 33%"}, {"frequency_cm-1": 53, "symmetry": "E", "area_percent_of_strongest": null, "kinetic_energy_and_motion": "Sr 74%, O 23%"}, {"frequency_cm-1": 60, "symmetry": "A1", "area_percent_of_strongest": null, "kinetic_energy_and_motion": "Sr 82%"}, {"frequency_cm-1": 70, "symmetry": "E", "area_percent_of_strongest": null, "kinetic_energy_and_motion": "Sr 78%"}, {"frequency_cm-1": 73, "symmetry": "A1", "area_percent_of_strongest": null, "kinetic_energy_and_motion": "Sr 49%, O 34%"}, {"frequency_cm-1": 92, "symmetry": "A1", "area_percent_of_strongest": null, "kinetic_energy_and_motion": "Sr 66%, Ba 33%"}, {"frequency_cm-1": 92, "symmetry": "E", "area_percent_of_strongest": null, "kinetic_energy_and_motion": "Ba 50%, O 30%, Mo 15%"}, {"frequency_cm-1": 101, "symmetry": "A1", "area_percent_of_strongest": null, "kinetic_energy_and_motion": "Sr 60%, Ba 30%"}, {"frequency_cm-1": 105, "symmetry": "E", "area_percent_of_strongest": null, "kinetic_energy_and_motion": "O 48%, Ba 23%"}, {"frequency_cm-1": 131, "symmetry": "E", "area_percent_of_strongest": null, "kinetic_energy_and_motion": "O 97%; bends MoO₆ groups"}, {"frequency_cm-1": 183, "symmetry": "A1", "area_percent_of_strongest": null, "kinetic_energy_and_motion": "Mo 62%, O 33%; shifts MoO₆ groups"}, {"frequency_cm-1": 205, "symmetry": "E", "area_percent_of_strongest": null, "kinetic_energy_and_motion": "O 80%, Mo 19%; bends MoO₆ groups"}, {"frequency_cm-1": 245, "symmetry": "E", "area_percent_of_strongest": null, "kinetic_energy_and_motion": "O 38%, Ca 36%, Mo 20%"}, {"frequency_cm-1": 252, "symmetry": "A1", "area_percent_of_strongest": null, "kinetic_energy_and_motion": "O 43%, Ca 33%, Mo 20%; bends MoO₆ groups"}, {"frequency_cm-1": 291, "symmetry": "E", "area_percent_of_strongest": null, "kinetic_energy_and_motion": "Ca 92%"}, {"frequency_cm-1": 299, "symmetry": "A1", "area_percent_of_strongest": null, "kinetic_energy_and_motion": "Ca 84%"}, {"frequency_cm-1": 315, "symmetry": "E", "area_percent_of_strongest": null, "kinetic_energy_and_motion": "Mo 49%, O 46%; bends MoO₆ groups"}, {"frequency_cm-1": 344, "symmetry": "E", "area_percent_of_strongest": null, "kinetic_energy_and_motion": "Ca 54%, Mo 41%"}, {"frequency_cm-1": 348, "symmetry": "A1", "area_percent_of_strongest": null, "kinetic_energy_and_motion": "Ca 54%, Mo 39%"}, {"frequency_cm-1": 382, "symmetry": "E", "area_percent_of_strongest": null, "kinetic_energy_and_motion": "O 98%; bends MoO₆ groups"}, {"frequency_cm-1": 394, "symmetry": "A1", "area_percent_of_strongest": null, "kinetic_energy_and_motion": "O 81%, Mo 16%; bends MoO₆ groups"}, {"frequency_cm-1": 403, "symmetry": "E", "area_percent_of_strongest": null, "kinetic_energy_and_motion": "O 98%; bends MoO₆ groups"}, {"frequency_cm-1": 411, "symmetry": "A1", "area_percent_of_strongest": null, "kinetic_energy_and_motion": "O 92%; bends MoO₆ groups"}, {"frequency_cm-1": 433, "symmetry": "A1", "area_percent_of_strongest": null, "kinetic_energy_and_motion": "O 91%; bends MoO₆ groups"}, {"frequency_cm-1": 585, "symmetry": "E", "area_percent_of_strongest": null, "kinetic_energy_and_motion": "O 100%; stretches Mo–O antisymmetrically"}, {"frequency_cm-1": 591, "symmetry": "E", "area_percent_of_strongest": null, "kinetic_energy_and_motion": "O 95%; stretches Mo–O antisymmetrically"}, {"frequency_cm-1": 611, "symmetry": "E", "area_percent_of_strongest": null, "kinetic_energy_and_motion": "O 96%; stretches Mo–O antisymmetrically"}, {"frequency_cm-1": 613, "symmetry": "E", "area_percent_of_strongest": null, "kinetic_energy_and_motion": "O 95%; stretches Mo–O antisymmetrically"}, {"frequency_cm-1": 615, "symmetry": "A1", "area_percent_of_strongest": null, "kinetic_energy_and_motion": "O 94%; stretches Mo–O antisymmetrically"}, {"frequency_cm-1": 784, "symmetry": "A1", "area_percent_of_strongest": null, "kinetic_energy_and_motion": "O 88%; stretches Mo–O antisymmetrically"}, {"frequency_cm-1": 837, "symmetry": "A1", "area_percent_of_strongest": null, "kinetic_energy_and_motion": "O 97%; stretches Mo–O symmetrically"}, {"frequency_cm-1": 842, "symmetry": "A1", "area_percent_of_strongest": null, "kinetic_energy_and_motion": "O 100%; stretches Mo–O symmetrically"}], "optical_modes_by_where_symmetry_allows_them": {"Raman and infrared": "15A1 + 19E", "neither Raman nor infrared": "4A2"}, "mean_electronic_permittivity": 4.32}, "structure": {"cell": {"a": 5.842, "c": 28.94}, "sites": [["Ba", "3a", 0, 0, -0.0011], ["Sr", "3a", 0, 0, 0.2416], ["Sr", "3a", 0, 0, 0.4948], ["Sr", "3a", 0, 0, 0.7472], ["Ca", "3a", 0, 0, 0.1242], ["Ca", "3a", 0, 0, 0.6242], ["Mo", "3a", 0, 0, 0.3753], ["Mo", "3a", 0, 0, 0.8747], ["O", "9b", 0.1568, 0.8432, 0.3394], ["O", "9b", 0.1559, 0.8441, 0.8376], ["O", "9b", 0.1798, 0.8202, 0.58], ["O", "9b", 0.1822, 0.8178, 0.0823]], "relaxed_in": "r²SCAN", "starting_structure": "a calculated one from the Materials Project"}, "ground_state": {"method": "r²SCAN", "program": "dft", "energy_above_hull_meV_per_atom": 52, "magnetic_order": "none"}, "notes_on_the_results": {"notes": ["By the unsettled areas, the line of largest area above 50 cm⁻¹, at 842 cm⁻¹ and of symmetry A1, has an efficiency of 359 × 10⁻⁹ per cm and steradian, and 35% of the area of all the transverse lines above 50 cm⁻¹. Together, they have 1028 × 10⁻⁹ per cm and steradian.", "No strongest line or area counts as a value, since the structure is unstable as calculated.", "In the vibration at 842 cm⁻¹, with the largest move of an atom taken as 0.1 Å, the first-order changes of length include +0.09 to +0.10 Å for Mo–O (1.90 to 1.93 Å long) and −0.10 to −0.09 Å for Ca–O (2.21 to 2.27 Å long).", "For the three strongest lines by the unsettled areas, the sites with at least 15% of the kinetic energy are: O4 (28%), O2 (25%), O1 (24%) and O3 (23%) in the A1 line at 842 cm⁻¹; Sr3 (63%) and O1 (17%) in the E line at 53 cm⁻¹; Sr1 (33%), Ba (33%) and Sr3 (20%) in the A1 line at 92 cm⁻¹. An element's sites are numbered in the structure's order.", "With a least direct gap of only 2.54 eV in r²SCAN, the Raman strengths are rough, and in our test a gap of 1.2 eV gave ZnO the wrong strongest line. They grow fast as a gap narrows, so any error in the gap shows in them, and a laser of 2.33 eV that is near the real gap, or above it, gives other strengths, by resonance.", "An imaginary frequency means that in r²SCAN the crystal would distort along that vibration. Moving the atoms along the vibration at 169i cm⁻¹ would lower the space group to R3.", "An imaginary mode, A2 at 169i cm⁻¹, isn't Raman-active, and so isn't among the lines."]}, "run_times": {"this_property": ["r²SCAN DFPT Γ-point phonons, permittivity and Born charges with their ground state (20 atoms, 64 k-points, further k-points of its own for the field's response): 7.0 min on 4 vCPUs (Intel Xeon Platinum 8488C).", "r²SCAN DFPT Raman tensors and χ⁽²⁾ with their ground state (20 atoms, 4×4×4 k-mesh, further k-points of its own for the field's response): 1.9 min on 16 vCPUs (AMD EPYC).", "Together these used 58 vCPU-minutes."]}}